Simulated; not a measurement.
{"formula": "KFeBr3", "space_group": "Pnma", "property": "magnetic ordering temperature, exchange couplings and magnons", "method": {"name": "r²SCAN+U+rVV10 (U = 2.5 eV on Fe) fit to collinear orders' energies, with a classical Monte Carlo", "program": "The DFT code and UppASD 6.0.2", "known_error": "On oxides and fluorides with a U it was mostly too low, and came within a quarter of the measured ordering temperature for 7 of 9 in our first test but only 1 of 11 in a second, where it gave 0.1 to 2 times the measured one, and it was far too high for a ferromagnetic iodide."}, "notes": ["These values belong to the calculated collinear order, which may well not be the real one, and another order would have others.", "The couplings are from the energies of collinear orders, with the relaxed crystal held. 12 runs were made, in cells of up to 40 atoms. The k-meshes have 12 to 20 points.", "The Curie–Weiss temperature is much rougher than an ordering temperature, and can have the wrong sign where couplings compete.", "With the same couplings, quantum spins S would have mean-field and Curie–Weiss temperatures (S + 1)/S times as large as these classical ones.", "With a U the couplings and magnons may still be too strong. Classical spins order too low, which can hide that in the temperature.", "The remaining notes are on the crystal's structure and ground state.", "In our tests on five chlorides and bromides, the gap in r²SCAN with a U was up to 1.5 eV too narrow.", "r²SCAN+U+rVV10 can choose the wrong magnetic order, or give one to a crystal that really has none."], "caution": "Some of these results are doubtful; see the notes after them.", "structure": {"cell": {"a": 9.162, "b": 4.026, "c": 14.761}, "sites": [["K", "4c", 0.0624, 0.25, 0.1727], ["Fe", "4c", 0.3367, 0.25, 0.9472], ["Br", "4c", 0.222, 0.25, 0.792], ["Br", "4c", 0.3277, 0.25, 0.5071], ["Br", "4c", 0.4765, 0.25, 0.102]], "relaxed_in": "r²SCAN+U+rVV10 (U = 2.5 eV on Fe)", "starting_structure": "a calculated one from the Materials Project"}, "values": {"neel_temperature_K": null}, "ground_state": {"method": "r²SCAN+U+rVV10", "program": "dft", "energy_above_hull_meV_per_atom": 0, "magnetic_order": "antiferromagnetic"}, "notes_on_the_results": {"notes": ["The fit is too poor for any of the figures below to be given as a value. Such a misfit comes from couplings of more than two spins, from orbitals that are filled differently in different orders, or from longer couplings than could be fitted.", "They are fitted to E = −Σ J e·e over pairs of unit vectors, so a positive J favours parallel spins. There are 5 couplings, out to 7.8 Å, which take in those of longer bonds. Of the couplings, 3 are too small to tell from none, and taken as none. The fit has no separate term for one bond within that reach. The fit misses the energies by 0.47 meV per spin, where those energies span 4.6 meV per spin. The spins are Fe 4.0 μB, by the orders' net moments.", "The chief couplings in meV, each with the first atom's number of such neighbours: Fe–Fe +0.44 (2 at 3.93 Å), +1.61 (2 at 4.03 Å).", "All of one atom's couplings add up to: Fe +4.09 meV.", "In the model this order is stable against every small turn, so no spiral, canting or other order lies lower.", "In a classical Monte Carlo (UppASD) it orders at 0.48 K, against 16 K in mean field. Its couplings of over a twentieth of the strongest join the spins only into chains. The Monte Carlo's figure then rests on what little holds the order together, and on the shape of the sample that was simulated, so it isn't given as a value. Whether and where the real crystal orders would also depend on quantum fluctuations and on the anisotropy, which is left out. The Curie–Weiss temperature is +16 K.", "Magnons, by UppASD's linear spin-wave theory without anisotropy: their band is 3.7 meV wide, and a softer mode lies below the long waves, so no speed is given for them."]}, "run_times": {"this_property": ["r²SCAN+U+rVV10 single point, 9 runs (spin-polarised): from 12 s (20 atoms, 20 k-points) to 41 s (40 atoms, 12 k-points) on 16 vCPUs (AMD EPYC), summing to 3.9 min.", "r²SCAN+U+rVV10 single point, 3 runs (20 atoms, 20 k-points, spin-polarised): 24 to 56 s each on 4 vCPUs (AMD EPYC), summing to 2.2 min.", "UppASD, classical Heisenberg Monte Carlo temperature scan with the model's ground state and spin waves (4 spins and 8 couplings per cell, supercells of some thousands of spins): 26 s on 16 vCPUs (AMD EPYC).", "Together these used 78 vCPU-minutes."]}}